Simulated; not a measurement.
{"formula": "SrCO3", "space_group": "Pnma", "property": "the elastic constants, and the bulk, shear and Young's moduli, in HSE06+D3", "method": {"name": "small strains in HSE06, starting from the crystal as relaxed in HSE06+D3", "program": "dft", "run_in": "HSE06+D3", "as_run": ["The DFT code strained the relaxed crystal in HSE06+D3. Its stresses are corrected for a coarse k-mesh by runs of r²SCAN+rVV10."], "by_quantity": ["bulk modulus: HSE06+D3, Hill's mean"], "in_general": "The crystal is relaxed in HSE06, with D3 dispersion if its ground state is in HSE06+D3 or has layers, chains or molecules, and strained slightly along each independent direction, in its magnetic order. Each cell's atoms are relaxed on a coarse k-mesh, and r²SCAN's change of stress on a fine one corrects for that, except in magnetic, correlated or nearly gapless insulators. The moduli are Hill's means at 0 K. The DFT code relaxes the crystal and each strained cell's atoms, and gives the stresses. Our own scripts combine them and fit the constants."}, "notes": ["The DFT code strained the relaxed crystal in HSE06+D3. Its stresses are corrected for a coarse k-mesh by runs of r²SCAN+rVV10."], "values": {"bulk_modulus_in_HSE06+D3_in_GPa": 66, "shear_modulus_in_HSE06+D3_in_GPa": 34, "Young's_modulus_in_HSE06+D3_in_GPa": 86}, "structure": {"cell": {"a": 5.965, "b": 5.082, "c": 8.357}, "sites": [["Sr", "4c", 0.2434, 0.25, 0.084], ["C", "4c", 0.0868, 0.25, 0.7413], ["O", "4c", 0.0959, 0.25, 0.5886], ["O", "8d", 0.0875, 0.0321, 0.8184]], "relaxed_in": "HSE06+D3", "starting_structure": "a measured one from the Crystallography Open Database"}, "notes_on_the_results": {"notes": ["Elastic constants in GPa (atoms relaxed under strains of about 1%, x along a and y in the plane of a and b): C₁₁ = 78.4, C₁₂ = 34.2, C₁₃ = 45.3, C₂₂ = 159, C₂₃ = 58.9, C₃₃ = 111, C₄₄ = 39.1, C₅₅ = 36.9, C₆₆ = 28.0.", "A polycrystal, by Hill's mean: bulk modulus 66.2 GPa, shear modulus 33.6 GPa, Young's modulus 86.2 GPa, Poisson's ratio 0.28.", "Held at the hybrid's lattice and not its own, and with its atoms relaxed, r²SCAN+rVV10 gives a bulk modulus of 69.6 GPa and a shear modulus of 33.7 GPa."]}, "run_times": {"this_calculation": ["r²SCAN+rVV10 relaxation in a fixed cell for the elastic constants, 7 runs (20 atoms, 72 k-points): from 19 s (5 steps) to 80 s (6 steps) on 16 vCPUs, summing to 5.7 min.", "HSE06+D3 relaxation in a fixed cell for the elastic constants, 6 runs (20 atoms, 18 k-points): from 77 s to 1.9 min (both of those: 6 steps) on 16 vCPUs (AMD EPYC), summing to 9.4 min.", "r²SCAN+rVV10 single point for the elastic constants, 9 runs (20 atoms): from 8 s (18 k-points) to 13 s (72 k-points) on 4 vCPUs (AMD EPYC), summing to 91 s.", "r²SCAN+rVV10 single point for the elastic constants, 3 runs (20 atoms, 72 k-points): 4 to 11 s each on 16 vCPUs, summing to 19 s.", "Together these used 4.2 vCPU-hours."]}}